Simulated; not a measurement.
{"formula": "YPd3Zn9", "space_group": "C2/m", "property": "relaxed structure and formation energy", "method": {"name": "r²SCAN", "program": "dft", "known_error": "On alloys and other crystals with few anions or none in our tests, it missed measured formation enthalpies by 0.05 eV per atom and volumes by 1.5% on average. Its competing phases and elements may have used any of our builds. Put on one zero, their energies agreed within 0.13 meV per atom in nine of ten, but about one magnetic run in fifty ended in another state."}, "notes": ["A learned potential took the relaxation's first steps, and DFT finished it. No distortion of lower symmetry was looked for, except any that an order of spins or orbitals brings, so the crystal may be unstable against one.", "The hull is built from a list of measured and predicted phases of these elements, in the same method. Most of those were relaxed by a learned potential and then loosely by DFT, which in a few left the potential's cell as it was.", "In our tests the cohesive energies of 22 transition metals missed by 0.4 eV per atom on average, and a compound carries its elements' errors in proportion.", "The states at the Fermi level are averaged over about 0.1 eV.", "A label such as Pd1 counts that element's sites, in the structure's order.", "The formation energy is relative to hcp Y (ferromagnetic in r²SCAN, unlike the real metal; the moments lower that metal by about 40 meV per Y atom), fcc Pd (ferromagnetic in r²SCAN, unlike the real metal; the moments lower that metal by about 10 meV per Pd atom) and hcp Zn.", "Our list of phases has no other structure of this formula, so none was compared."], "values": {"formation_energy_eV_per_atom": -0.409, "energy_above_hull_meV_per_atom": 49, "cohesive_energy_eV_per_atom": 2.69, "band_gap_eV": 0.0, "states_at_fermi_level_per_eV_per_atom": 0.36, "unenhanced_sommerfeld_coefficient_mJ_per_K2_per_mol_of_atoms": 0.85, "density_g_per_cm3": 8.18, "volume_Å3_per_atom": 15.56, "magnetic_order": "none", "dimensions_of_bonding": 3, "is_polar": false, "nearest_neighbours_Å": {"Zn–Zn": 2.54, "Pd–Zn": 2.57, "Y–Zn": 3.06}, "neighbours": {"Y": "14 Zn (4 at 3.06, 8 at 3.25 and 2 at 3.39 Å) and 6 Pd (2 at 3.33 and 4 at 3.37 Å)", "Pd1": "10 Zn (4 at 2.61, 2 at 2.64 and 4 at 2.68 Å) and 2 Y at 3.33 Å [icosahedron]", "Pd2": "8 Zn (4 at 2.57, 2 at 2.66 and 2 at 2.69 Å), 2 Pd at 2.64 Å and 2 Y at 3.37 Å [icosahedron]", "Zn1": "8 Zn (4 at 2.54 and 4 at 2.77 Å), 2 Pd at 2.64 Å and 2 Y at 3.39 Å [icosahedron]", "Zn2": "7 Zn at 2.54 to 2.91 Å, 3 Pd (2 at 2.57 and 1 at 2.61 Å) and 2 Y at 3.25 Å [distorted icosahedron]", "Zn3": "9 Zn at 2.63 to 3.20 Å, 3 Pd (1 at 2.66, 1 at 2.68 and 1 at 2.69 Å) and 1 Y at 3.06 Å"}, "lowest_mixture_of_other_formulas": [{"formula": "PdZn3", "space_group": "I4/mmm", "share_of_atoms": 0.468, "formation_energy_eV_per_atom": -0.376, "structure_is_from": "the Materials Project"}, {"formula": "YPd2Zn3", "space_group": "P6/mmm", "share_of_atoms": 0.341, "formation_energy_eV_per_atom": -0.668, "structure_is_by_analogy": true}, {"formula": "Y2Zn17", "space_group": "R-3m", "share_of_atoms": 0.191, "formation_energy_eV_per_atom": -0.283, "structure_is_from": "the Materials Project"}], "energy_above_that_mixture_meV_per_atom": 49}, "structure": {"cell": {"a": 5.281, "b": 12.386, "c": 6.669, "beta": 111.99}, "sites": [["Y", "2a", 0, 0, 0], ["Pd", "2c", 0, 0, 0.5], ["Pd", "4e", 0.25, 0.25, 0], ["Zn", "2d", 0, 0.5, 0.5], ["Zn", "8j", 0.1032, 0.3915, 0.2164], ["Zn", "8j", 0.1598, 0.1769, 0.3465]], "relaxed_in": "r²SCAN", "before_relaxation": {"source": "a calculated one from the Alexandria database", "space_group": "C2/m", "cell": {"a": 5.325, "b": 12.658, "c": 6.719, "beta": 112.05}, "sites": [["Y", "2a", 0, 0, 0], ["Pd", "2c", 0, 0, 0.5], ["Pd", "4e", 0.25, 0.25, 0], ["Zn", "2d", 0, 0.5, 0.5], ["Zn", "8j", 0.1026, 0.3917, 0.2153], ["Zn", "8j", 0.16, 0.1761, 0.346]]}}, "notes_on_the_results": {"notes": ["No lower state came from starting with parallel spins."]}, "run_times": {"relaxation_and_ground_state": ["The learned potential PET-MAD, first guess at the structure, which DFT may not use (13 atoms): 11 s on 4 vCPUs (AMD EPYC).", "r²SCAN single point, 2 runs (13 atoms): 16 s (192 k-points, light settings) and 19 s (48 k-points, spin-polarised) on 4 vCPUs (AMD EPYC).", "r²SCAN single point, 3 runs (13 atoms): from 12 s (192 k-points, spin-polarised, light settings) to 16 s (450 k-points) on 16 vCPUs (AMD EPYC), summing to 40 s.", "r²SCAN relaxation, 2 runs (13 atoms): 19 s (240 k-points, 6 steps) and 22 s (450 k-points, 4 steps) on 16 vCPUs (AMD EPYC).", "r²SCAN single point with band energies (13 atoms, 240 k-points, bands at 338 k-points): 19 s on 16 vCPUs (AMD EPYC).", "Together these used 30 vCPU-minutes."]}}